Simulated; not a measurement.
{"formula": "Rb2Na2CeS4", "space_group": "C2/m", "property": "relaxed structure and formation energy", "method": {"name": "r²SCAN+rVV10", "program": "dft", "known_error": "On compounds with a large volume per atom in our tests, it missed measured formation enthalpies by 0.06 eV per atom and volumes by 1.7% on average. Its competing phases and elements may have used any of our builds. Put on one zero, their energies agreed within 0.13 meV per atom in nine of ten, but about one magnetic run in fifty ended in another state."}, "notes": ["A learned potential took the relaxation's first steps, and DFT finished it. No distortion of lower symmetry was looked for, except any that an order of spins or orbitals brings, so the crystal may be unstable against one.", "The hull is built from a list of measured and predicted phases of these elements, in the same method. Most of those were relaxed by a learned potential and then loosely by DFT, which in a few left the potential's cell as it was.", "A label such as S1 counts that element's sites, in the structure's order.", "The formation energy is relative to bcc Rb, bcc Na, fcc Ce and orthorhombic S₈.", "Our list of phases has no other structure of this formula, so none was compared.", "r²SCAN leaves the 4f electron of trivalent Ce at the Fermi level, which can make an insulator a metal. A partly filled 4f shell has several states in r²SCAN, and a calculation can end in one that is up to 0.1 eV per atom above the lowest.", "The gap in r²SCAN+rVV10 is typically 20 to 30% too narrow, by our tests."], "caution": "Some of these results are doubtful; see the notes after them.", "structure": {"cell": {"a": 15.734, "b": 4.289, "c": 7.794, "beta": 111.44}, "sites": [["Rb", "4i", 0.1371, 0, 0.555], ["Na", "4i", 0.32, 0, 0.0244], ["Ce", "2a", 0, 0, 0], ["S", "4i", 0.187, 0, 0.1767], ["S", "4i", 0.4951, 0, 0.229]], "relaxed_in": "r²SCAN+rVV10", "before_relaxation": {"source": "a calculated one from the Alexandria database", "space_group": "C2/m", "cell": {"a": 15.986, "b": 4.346, "c": 8.012, "beta": 112.66}, "sites": [["Rb", "4i", 0.14, 0, 0.5484], ["Na", "4i", 0.3218, 0, 0.0266], ["Ce", "2a", 0, 0, 0], ["S", "4i", 0.1875, 0, 0.1729], ["S", "4i", 0.499, 0, 0.2239]]}}, "values": {"formation_energy_eV_per_atom": -1.581, "energy_above_hull_meV_per_atom": 61, "cohesive_energy_eV_per_atom": 3.87, "band_gap_eV": 1.29, "gap_is_direct": true, "least_direct_gap_eV": 1.29, "density_g_per_cm3": 3.29, "volume_Å3_per_atom": 27.2, "magnetic_order": "none", "dimensions_of_bonding": 3, "is_polar": false, "nearest_neighbours_Å": {"Na–S": 2.63, "Ce–S": 2.75, "Rb–S": 3.32}, "neighbours": {"Rb": "7 S at 3.32 to 3.78 Å and 3 Na (1 at 3.74 and 2 at 3.77 Å)", "Na": "4 S (3 at 2.63 and 1 at 2.76 Å) [NaS₄ tetrahedron, angles 100 to 122°]", "Ce": "6 S (2 at 2.75 and 4 at 2.81 Å) [CeS₆ octahedron, angles 80 to 100°]", "S1": "3 Na (2 at 2.63 and 1 at 2.76 Å), 1 Ce at 2.75 Å and 3 Rb (1 at 3.32 and 2 at 3.52 Å)", "S2": "1 Na at 2.63 Å, 2 Ce at 2.81 Å and 4 Rb (2 at 3.45 and 2 at 3.78 Å)"}, "shortest_distances_of_other_pairs_Å": {"Na–Na": 3.0, "Na–Ce": 3.61}, "lowest_mixture_of_other_formulas": [{"formula": "Rb3NaCe2S6", "space_group": "C2/m", "share_of_atoms": 0.667, "formation_energy_eV_per_atom": -1.821, "structure_is_from": "Alexandria"}, {"formula": "Na2S", "space_group": "Fm-3m", "share_of_atoms": 0.167, "formation_energy_eV_per_atom": -1.271, "structure_is_from": "the Materials Project"}, {"formula": "RbNaS", "space_group": "P4/nmm", "share_of_atoms": 0.167, "formation_energy_eV_per_atom": -1.297, "structure_is_from": "the Materials Project"}], "energy_above_that_mixture_meV_per_atom": 61}, "notes_on_the_results": {"notes": ["Through its 4 S, Na shares edges with 2 Na and 2 Ce, and corners with 2 Na (Na–S–Na 109°) and 1 Ce. Through its 6 S, Ce shares edges with 4 Na and 2 Ce, and corners with 2 Na. That count leaves out Rb.", "No moments survive from a start with parallel spins.", "The band gap is direct, at the zone-boundary point k = (1, 0, 0). The conduction bands are as low at Γ, to within 0.01 eV. Here k is in the reciprocal axes of the conventional cell.", "Its Ce comes out tetravalent, with no moment, which is doubtful in a compound without N, O, F or Cl: in our tests Ce was trivalent in all 30 such compounds that had a gap and a measured structure, though most of their formulas ask for that. So the real crystal, if it exists, may have moments on Ce, and then a narrower gap or none, whatever the method's usual error."]}, "run_times": {"relaxation_and_ground_state": ["The learned potential PET-MAD, first guess at the structure, which DFT may not use (9 atoms): 11 s on 4 vCPUs (AMD EPYC).", "r²SCAN+rVV10 single point, 2 runs (9 atoms): 15 s (48 k-points, spin-polarised) and 17 s (160 k-points) on 4 vCPUs (Intel Xeon).", "r²SCAN+rVV10 relaxation (9 atoms, 48 k-points, 5 steps): 5 s on 16 vCPUs (AMD EPYC).", "r²SCAN+rVV10 single point with band energies (9 atoms, 48 k-points, bands at 88 k-points): 7 s on 16 vCPUs (Intel Xeon).", "r²SCAN+rVV10 single point with band energies (9 atoms, 48 k-points, bands at 10 k-points): 12 s on 4 vCPUs (Intel Xeon).", "Together these used 6.9 vCPU-minutes."]}}